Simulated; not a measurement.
{"formula": "Nb2V2W", "space_group": "Cmcm", "property": "magnetic moments under pressure", "method": {"name": "r²SCAN, from cells of slightly less and more volume with the shape and atoms relaxed, at 0 K", "program": "dft", "known_error": "In our tests of r²SCAN on three strongly magnetic metals, the net moment's fall with pressure was within 12% of the measured one in two of them, but three times too small in YFe₂, and in 29 crystals whose d ln m/d ln V was 1 or more, another meta-GGA found no magnetic order in half, and typically differed by a factor of two in the rest."}, "notes": ["The values leave out spin–orbit coupling."], "caution": "The crystal's structure or ground state is in some doubt; see the notes after the results.", "values": {"log_moment_slope_with_log_volume": 15.2, "hydrostatic_bulk_modulus_GPa": 180}, "structure": {"cell": {"a": 3.188, "b": 22.008, "c": 4.486}, "sites": [["Nb", "4c", 0, 0.1414, 0.25], ["Nb", "4c", 0, 0.752, 0.25], ["V", "4c", 0, 0.5425, 0.25], ["V", "4c", 0, 0.9553, 0.25], ["W", "4c", 0, 0.3592, 0.25]], "relaxed_in": "r²SCAN", "starting_structure": "a calculated one from the Alexandria database"}, "ground_state": {"method": "r²SCAN", "program": "dft", "energy_above_hull_meV_per_atom": 83, "magnetic_order": "antiferromagnetic"}, "notes_on_the_results": {"notes": ["With 2% less and more volume (steps of 0.02 in ln V), and the shape and atoms relaxed, in the same magnetic order, the pressure changes by +3.73 and −3.45 GPa, which is a bulk modulus of 180 GPa. Each 1% of volume changes a by 0.31%, b by 0.49% and c by 0.19%.", "The integral of the spin density's size, which is 0.22 μB per atom, changes by −34.24% when squeezed and by +26.61% when stretched, so d ln m/d ln V is 15.21.", "The remaining notes are on the crystal's structure and ground state.", "Only some starts reach its moments, and DFT often gives such a metal moments that the real one lacks, so this one's may not be real.", "In its magnetic order, a distortion shifts atoms by up to 0.01 Å, which is averaged out in the structure that is given."]}, "run_times": {"this_property": ["r²SCAN relaxation in a fixed cell, 13 runs (20 atoms, 288 k-points, spin-polarised): from 1.7 min to 9.6 min (both of those: 4 steps) on 16 vCPUs, summing to 69 min."]}}